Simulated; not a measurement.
{"material": "Ti₅Si₃ on CdS(0001)", "family": "semiconductors under one contact", "design": {"semiconductor": "CdS", "face": "(0001)", "contact": "Ti5Si3"}, "name": "Ti₅Si₃ on CdS(0001)", "semiconductor": "CdS", "semiconductor_face": "(0001)", "contact": "Ti5Si3", "contact_structure": "Mn₅Si₃ type", "contact_space_group": "P6_3/mcm", "spin": "none, so any magnetic order is left out", "terminating_element": null, "segregated_element": null, "method": "Periodic cells of alternating semiconductor and contact, each with two interfaces and its own orientation of the contact, which takes the strain. The learned potential PET-MAD chose each cell's endings and arrangement. Our DFT code then relaxed all but the semiconductor's middle in r²SCAN (PAW, 480 eV). A barrier joins r²SCAN's Fermi level to the bulk's HSE06 band edges through the electrostatic potential in that middle, with spin–orbit coupling in the valence edge. It is the named face's, and the interface energy is the mean of that face's and the opposite one's. The interface energy is against the bulk semiconductor and the strained contact, whose strain energy is the learned potential's, at the chemical potentials given, which are in the middle of any range that is left free, and against the pure element for any added atoms. That with no reservoir has each cell at the potentials that favour it least, of those that the two crystals allow. A relaxation has settled once its forces are under 0.12 eV/Å and the next step promises under 0.03 eV, or once they are under 0.35 eV/Å and two steps have gained under 0.03 eV.", "check_against_measurements": {"summary": "The calculated electron barriers were compared with 84 published values, for cleanly laid metals and a few silicides on 16 semiconductors, and their difference between two semiconductors under one contact was 0.42 eV off (root mean square), or 0.38 eV without two partly finished cases. Diamond, SiC, GaN and ZnO were then set aside, as their barriers had been 0.6 to 1.2 eV off in separate checks of changing the contact, and on the other eleven it was 0.30 eV off, against 0.58 eV for predicting none, with barriers that were 0.16 eV too low on average, and nearly 0.4 eV on ZnS, ZnTe and CdTe. The difference between two contacts on one III–V crystal was worse than predicting none, and so was that between two nitrides or other such compounds on Si or Ge. On Ge, counting a later comparison, six of the seven contacts that were calculated under 0.35 eV measure 0.49 to 0.60. The ordered alloys, InAs, GaSb, AlSb, AlP, BP, BAs, BeTe, CdSe, the polar faces of CdS, compound contacts on any of these but Si and Ge, hole barriers, interface energies and the effect of changing the face are unchecked.", "properties": {"electron barrier": {"bar": "missed, with an error in a change of 0.42 eV, against a bar of 0.40 and 1.50 for predicting no change, once two partly finished cases are counted", "least_change_taken_as_resolved": "0.45 eV"}}, "failed": {"a barrier's change between two contacts on one III–V crystal": "an error in a change of 0.22 eV, against a bar of 0.40 and 0.17 for predicting no change", "a barrier's change between two nitrides or other such compounds on Si or Ge": "an error in a change of 0.36 eV, against a bar of 0.40 and 0.26 for predicting no change"}}, "notes": ["on this polar face the barrier is rough, as the potential's slope in the semiconductor's middle is followed in a straight line to the face", "every interface is clean and at 0 K; the search lets the outer 3 to 4 Å of each crystal mix, which for a reactive metal can take up most or all of the contact, as that may be only 11 Å thick", "the search is short and can miss the lowest arrangement, and the barriers have no image lowering or band bending", "the k-mesh is shifted to leave out the zone's centre, so states at a band's very edge aren't sampled; a negative barrier means that the Fermi level lies in the band, and its size is rough", "VASP supplied the band edges' small steps from the k-mesh to the true extrema, and the spin–orbit shift", "the search could add or remove outer atoms, so the element that meets the contact needn't be the one that usually ends this face"], "caution": "Some of these results are doubtful; see the notes after them.", "electron_barrier_eV": -0.84, "hole_barrier_eV": 3.01, "hse06_band_gap_eV": 2.16, "interface_energy_J_per_m2": -0.37, "interface_energy_with_no_reservoir_J_per_m2": 0.73, "values_are": "means over the cells", "cells_without_a_result": 0, "barrier_standard_error_eV": 0.14, "barrier_standard_error_is": "from the 0.14 eV by which such a contact's cells usually scatter", "chemical_potentials_against_the_elements_eV": {"Cd": -0.81, "S": -0.81, "Ti": -0.65, "Si": -1.08}, "cells": [{"contact_face": "(0001)", "contact_strains_percent": [-3.0, -3.0], "area_angstrom2": 45.2, "formula": "Cd21S26Si13Ti25", "electron_barrier_eV": -0.84, "hole_barrier_eV": 3.01, "interface_energy_J_per_m2": -0.37, "rough_electron_barrier_at_the_opposite_face_eV": 0.85, "k_mesh": [4, 4, 1], "largest_force_eV_per_angstrom": 0.03, "relaxation_settled": true, "thickest_mixed_layer_angstrom": 1.4, "contact_atoms": 38, "contact_atoms_over_3.6_angstrom_from_the_semiconductors": 18, "structure_from_the_learned_potential": {"lattice_angstrom": [[0.0, 7.223, 0.0], [-6.256, -3.612, 0.0], [-1.558, -1.02, 38.585]], "species": ["Si", "Si", "Si", "Ti", "Ti", "Ti", "Ti", "S", "Ti", "S", "S", "Si", "Ti", "Ti", "S", "S", "Cd", "Cd", "Cd", "S", "S", "S", "Cd", "Cd", "Cd", "S", "S", "S", "Cd", "Cd", "Cd", "S", "S", "S", "Cd", "Cd", "Cd", "S", "S", "S", "Cd", "Cd", "Cd", "S", "S", "S", "Cd", "Cd", "Cd", "S", "S", "S", "Cd", "Cd", "Cd", "Ti", "S", "S", "S", "Ti", "Ti", "Ti", "Ti", "Ti", "Si", "Si", "Si", "Ti", "Ti", "Si", "Si", "Si", "Ti", "Ti", "Ti", "Ti", "Ti", "Si", "Si", "Ti", "Ti", "Si", "Ti", "Ti", "Ti"], "cartesian_positions_angstrom": [[-0.527, 4.837, -17.096], [-2.967, 0.601, -17.085], [-4.3, 4.181, -17.012], [-5.165, -0.661, -16.991], [-0.525, 0.15, -16.984], [-2.097, 2.926, -16.924], [-2.656, 5.578, -15.521], [-0.394, 1.984, -15.516], [-4.675, 2.027, -15.505], [-0.579, 6.309, -14.596], [-4.244, -0.13, -14.418], [-3.045, 3.456, -14.317], [-2.112, 1.081, -14.274], [-0.545, 3.849, -14.016], [-1.211, 1.795, -12.26], [-6.237, 1.203, -11.855], [-5.583, 3.669, -11.438], [-2.591, 4.194, -11.398], [-4.58, -0.807, -11.306], [-6.248, 3.63, -8.908], [-2.12, 3.618, -8.896], [-4.159, -0.008, -8.891], [-0.016, 2.421, -8.052], [-2.07, 6.014, -8.049], [-4.193, 2.416, -8.046], [-6.256, -1.204, -5.5], [-2.085, 6.019, -5.5], [-4.17, 2.408, -5.5], [-4.17, 0.0, -4.666], [0.0, 0.0, -4.666], [-2.085, 3.612, -4.666], [-4.17, 0.0, -2.112], [0.0, 0.0, -2.112], [-2.085, 3.612, -2.112], [-6.256, -1.204, -1.277], [-2.085, 6.019, -1.277], [-4.17, 2.408, -1.277], [-6.256, -1.204, 1.277], [-2.085, 6.019, 1.277], [-4.17, 2.408, 1.277], [-4.17, 0.0, 2.112], [0.0, 0.0, 2.112], [-2.085, 3.612, 2.112], [-4.17, 0.0, 4.666], [0.0, 0.0, 4.666], [-2.085, 3.612, 4.666], [-6.256, -1.204, 5.5], [-2.085, 6.019, 5.5], [-4.17, 2.408, 5.5], [-4.18, 2.406, 8.056], [-6.248, -1.207, 8.055], [-2.086, -1.228, 8.192], [-6.234, -3.58, 8.807], [-4.196, 0.032, 8.802], [-2.086, 3.514, 8.859], [-2.073, -0.983, 11.437], [-6.065, 3.325, 11.409], [-4.336, -0.281, 11.407], [-2.079, 3.763, 11.416], [-6.205, 0.983, 12.415], [-4.206, 4.602, 12.416], [-0.539, 0.086, 13.827], [-3.614, 0.085, 13.828], [-2.076, 2.758, 13.835], [-2.076, 5.36, 13.889], [-5.881, -1.217, 13.93], [-4.527, 2.394, 13.924], [-4.156, 4.59, 15.09], [0.005, 4.593, 15.091], [-2.075, 3.829, 16.406], [-5.859, 3.167, 16.4], [-4.547, -0.446, 16.4], [-0.53, 1.873, 16.437], [-3.622, 1.873, 16.434], [-2.074, -0.804, 16.403], [-4.161, 4.591, 17.717], [0.01, 4.596, 17.717], [-4.547, 2.41, 19.033], [-5.858, -1.199, 19.022], [-0.534, 0.092, 19.023], [-2.074, 2.753, 18.999], [-2.078, 5.345, 19.028], [-3.609, 0.097, 19.006], [-4.176, 4.595, 20.353], [0.005, 4.607, 20.354]]}, "structure_relaxed_in_r2scan": {"lattice_angstrom": [[0.0, 7.223, 0.0], [-6.256, -3.612, 0.0], [-1.622, -1.032, 38.554]], "species": ["Si", "Si", "Si", "Ti", "Ti", "Ti", "Ti", "S", "Ti", "S", "S", "Si", "Ti", "Ti", "S", "S", "Cd", "Cd", "Cd", "S", "S", "S", "Cd", "Cd", "Cd", "S", "S", "S", "Cd", "Cd", "Cd", "S", "S", "S", "Cd", "Cd", "Cd", "S", "S", "S", "Cd", "Cd", "Cd", "S", "S", "S", "Cd", "Cd", "Cd", "S", "S", "S", "Cd", "Cd", "Cd", "Ti", "S", "S", "S", "Ti", "Ti", "Ti", "Ti", "Ti", "Si", "Si", "Si", "Ti", "Ti", "Si", "Si", "Si", "Ti", "Ti", "Ti", "Ti", "Ti", "Si", "Si", "Ti", "Ti", "Si", "Ti", "Ti", "Ti"], "cartesian_positions_angstrom": [[-0.45, 4.843, -17.056], [-2.886, 0.607, -17.04], [-4.164, 4.154, -16.757], [-5.07, -0.653, -16.98], [-0.44, 0.138, -16.968], [-1.959, 2.896, -17.03], [-2.498, 5.685, -15.499], [-0.304, 1.994, -15.513], [-4.643, 1.924, -15.48], [-0.449, 6.343, -14.542], [-4.15, -0.167, -14.335], [-3.024, 3.497, -14.466], [-2.075, 1.111, -14.34], [-0.523, 3.896, -14.071], [-1.219, 1.839, -12.278], [-6.313, 1.242, -11.83], [-5.673, 3.694, -11.423], [-2.644, 4.142, -11.446], [-4.68, -0.788, -11.333], [-6.277, 3.628, -8.864], [-2.15, 3.6, -8.9], [-4.18, -0.021, -8.901], [-0.045, 2.429, -8.066], [-2.099, 5.992, -8.073], [-4.214, 2.4, -8.064], [-6.256, -1.204, -5.5], [-2.085, 6.019, -5.5], [-4.17, 2.408, -5.5], [-4.17, 0.0, -4.666], [0.0, 0.0, -4.666], [-2.085, 3.612, -4.666], [-4.17, 0.0, -2.112], [0.0, 0.0, -2.112], [-2.085, 3.612, -2.112], [-6.256, -1.204, -1.277], [-2.085, 6.019, -1.277], [-4.17, 2.408, -1.277], [-6.256, -1.204, 1.277], [-2.085, 6.019, 1.277], [-4.17, 2.408, 1.277], [-4.17, 0.0, 2.112], [0.0, 0.0, 2.112], [-2.085, 3.612, 2.112], [-4.17, 0.0, 4.666], [0.0, 0.0, 4.666], [-2.085, 3.612, 4.666], [-6.256, -1.204, 5.5], [-2.085, 6.019, 5.5], [-4.17, 2.408, 5.5], [-4.171, 2.4, 8.052], [-6.252, -1.204, 8.045], [-2.087, -1.239, 8.132], [-6.237, -3.589, 8.827], [-4.188, 0.017, 8.846], [-2.083, 3.527, 8.912], [-2.074, -0.912, 11.558], [-6.065, 3.353, 11.398], [-4.354, -0.297, 11.416], [-2.057, 3.862, 11.454], [-6.173, 1.04, 12.477], [-4.212, 4.588, 12.476], [-0.546, 0.114, 13.85], [-3.608, 0.111, 13.88], [-2.071, 2.795, 13.838], [-2.07, 5.388, 13.954], [-5.89, -1.212, 13.941], [-4.531, 2.421, 13.997], [-4.163, 4.623, 15.125], [0.007, 4.585, 15.12], [-2.078, 3.832, 16.41], [-5.841, 3.16, 16.43], [-4.54, -0.43, 16.44], [-0.523, 1.877, 16.464], [-3.606, 1.871, 16.45], [-2.07, -0.81, 16.44], [-4.154, 4.609, 17.734], [-0.006, 4.584, 17.732], [-4.548, 2.41, 18.99], [-5.858, -1.2, 19.062], [-0.544, 0.104, 19.061], [-2.074, 2.776, 19.005], [-2.075, 5.353, 19.068], [-3.616, 0.091, 19.035], [-4.192, 4.557, 20.364], [0.027, 4.642, 20.366]]}}], "notes_on_the_results": {"notes": ["in cell 1 the two interfaces together are rich in the semiconductor's anions, as the search could choose among a face's endings and add atoms; a real contact with fewer to draw on could have another barrier", "at electron barriers under 0.18 eV the Fermi level is inside r²SCAN's own conduction band, whose electrons may hold the barrier up", "a negative interface energy may mean that the two crystals gain by reacting, or may come from where a free chemical potential was put in its range. The barrier is that of the arrangements found, and another search could give a different one", "the search could add or remove atoms at the chemical potentials given, as if from a reservoir, and the interface energy includes what that gained; had the two crystals been their only source, with pure elements left over, the same cells would give 0.73 J/m², or less if those elements reacted in turn", "the calculated gap is 0.2 to 0.4 eV narrower than the measured one"]}, "run_times": ["structure search with the learned potential PET-MAD (85 atoms): 650 s on 16 vCPUs (AMD EPYC).", "r²SCAN relaxation in our DFT code (85 atoms): 188 s on 16 vCPUs (AMD EPYC).", "r²SCAN single point in our DFT code (85 atoms): 263 s on 16 vCPUs (Intel Xeon)."]}